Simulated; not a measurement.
{"formula": "CaN2Br2", "space_group": "C2/m", "property": "Bader charges", "method": {"name": "r²SCAN+rVV10, with Bader's analysis of the density", "program": "our DFT code", "known_error": "In our tests on over 100 crystals, our DFT code's and VASP's mean charges of an element differed by 0.01 e in the median, and by about 0.3 e at most, in perchlorates, where our DFT code's match a calculation with all the electrons."}, "notes": ["A Bader charge is not an oxidation state: in a salt it's usually smaller, and in an alloy it also counts how the atoms share the space.", "Our own script averages the atoms' charges, and gives any maximum of the density on a bond between two like atoms of a non-metal or metalloid to those atoms.", "The remaining notes are on the crystal's structure and ground state.", "The gap in r²SCAN+rVV10 is typically 20 to 30% too narrow, by our tests."], "values": {"mean_charges_e": {"Ca": 1.56, "N": -0.01, "Br": -0.77}, "mean_basin_volumes_Å3": {"Ca": 13.7, "N": 19.6, "Br": 41.5}}, "structure": {"cell": {"a": 7.282, "b": 4.215, "c": 9.461, "beta": 99.42}, "sites": [["Ca", "2a", 0, 0, 0], ["N", "4i", 0.0582, 0, 0.47], ["Br", "4i", 0.3691, 0, 0.1679]], "relaxed_in": "r²SCAN+rVV10", "starting_structure": "a calculated one from the Alexandria database"}, "ground_state": {"method": "r²SCAN+rVV10", "program": "our DFT code", "energy_above_hull_meV_per_atom": 9, "magnetic_order": "none"}, "notes_on_the_results": {"notes": ["The basins leave out 5% of the cell, where the density is under 0.001 electrons per bohr³."]}, "run_times": {"this_property": ["Our DFT code, r²SCAN+rVV10 single point with Bader charges (5 atoms, 300 k-points): 17 s on 4 vCPUs (Intel Xeon)."]}}